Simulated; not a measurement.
{"formula": "Ag5ZnAl6", "space_group": "Cmmm", "property": "plasma frequency and Fermi velocity", "method": {"name": "r²SCAN", "program": "The DFT code and BoltzTraP2 26.3.1", "known_error": "In our tests on 28 metals, its plasma frequencies missed the measured ones by 13% in the median and were mostly too high, most of all in the magnets Fe and FeSn, at 1.7 and 2.6 times the measured."}, "notes": ["BoltzTraP2 interpolated the bands from 6188 irreducible k-points. The sums over the Fermi surface are at 300 K, without spin–orbit coupling. The plasma frequency is Drude's, unscreened. All electrons are taken to have one mean free path λ, which isn't calculated. Correlations that make electrons heavier are left out."], "structure": {"cell": {"a": 4.036, "b": 12.139, "c": 8.024}, "sites": [["Ag", "2a", 0, 0, 0], ["Ag", "4i", 0, 0.333, 0], ["Ag", "4j", 0, 0.3364, 0.5], ["Zn", "2d", 0, 0, 0.5], ["Al", "4l", 0, 0.5, 0.2528], ["Al", "8n", 0, 0.1655, 0.2531]], "relaxed_in": "r²SCAN", "starting_structure": "a calculated one from the Alexandria database"}, "values": {"plasma_frequency_eV": 7.73, "rms_fermi_velocity_1e5_m_per_s": 10.4, "resistivity_times_mean_free_path_1e-16_ohm_m2": 9.02, "lowest_plasma_frequency_eV": 7.56, "highest_plasma_frequency_eV": 8.0, "resistivity_times_mean_free_path_along_best_axis_1e-16_ohm_m2": 8.38, "resistivity_times_mean_free_path_along_worst_axis_1e-16_ohm_m2": 9.55}, "ground_state": {"method": "r²SCAN", "program": "dft", "energy_above_hull_meV_per_atom": 78, "magnetic_order": "none"}, "notes_on_the_results": {"notes": ["The plasma frequency is 8.00 eV along a, 7.63 along b and 7.56 along c, with a root mean square of 7.73. On their own k-mesh, these sums have 0.35 states per eV and atom at the Fermi level.", "The resistivity times λ is 8.38 × 10⁻¹⁶ Ω m² along a, 9.22 along b and 9.55 along c, with a harmonic mean of 9.02.", "The remaining notes are on the crystal's structure and ground state.", "The crystal's relaxation began in space group P2/m with 12 atoms in the primitive cell, and ended within 0.03 Å of the higher symmetry of space group Cmmm."]}, "run_times": {"this_property": ["r²SCAN single point with band energies, 17 runs (12 atoms, 240 k-points): from 10 s (bands at 124 k-points) to 28 s (bands at 884 k-points) on 16 vCPUs, summing to 5.8 min.", "BoltzTraP2, band interpolation and Boltzmann transport, 4 runs (12 atoms, 10 bands): from 12 s (318 irreducible k-points) to 32 s (2,184 irreducible k-points) on 4 vCPUs (AMD EPYC), summing to 72 s.", "BoltzTraP2, band interpolation and Boltzmann transport (12 atoms, 10 bands, 6,188 irreducible k-points): 2.4 min on 32 vCPUs (AMD EPYC).", "Together these used 2.9 vCPU-hours."]}}